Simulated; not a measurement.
{"formula": "Gd2GeO4(CO3)", "space_group": "P-1", "property": "Mössbauer parameters", "of": {"nucleus": "155Gd"}, "method": {"name": "r²SCAN", "program": "dft", "known_error": "In our tests its isomer shifts missed 17 measured ones by 0.02 mm/s on average, of a range of 0.7."}, "notes": ["The parameters are for atoms at rest. Velocities are for the γ ray of 86.5 keV. The coupling is eQVzz, for the ground level's tabulated quadrupole moment Q of +1270 mb (Stone, IAEA, INDC(NDS)-0833, 2021). A site's number counts its element's sites in the structure's order.", "The isomer shift is against a source in SmPd₃, from the density at the nucleus by a straight line that is fitted to the measured shifts of 17 sites. Thirteen of those sites are in closely related silicides, and none is in an oxide. In our tests on three metals, Vzz was 0.4 to 1.6 times the measured one.", "Spin–orbit coupling is left out, which can move the gradients at and beside Gd. In our tests it moved some heavy elements' by next to nothing, and Bi's in Bi₂Se₃ by over half.", "The gradients are those of the magnetic state, whose order, uneven filling of the orbitals or slight distortion can give a site a gradient or an asymmetry that the structure's symmetry forbids.", "Where the asymmetry is near 1, the signs and Vzz's axis say little.", "The remaining notes are on the crystal's structure and ground state.", "The gap in r²SCAN is typically 20 to 30% too narrow, by our tests.", "r²SCAN can choose the wrong magnetic order, or give one to a crystal that really has none."], "structure": {"cell": {"a": 6.635, "b": 6.755, "c": 6.827, "alpha": 96.85, "beta": 116.13, "gamma": 92.39}, "sites": [["Gd", "2i", 0.2432, 0.3304, 0.3143], ["Gd", "2i", 0.2508, 0.0877, 0.7984], ["Ge", "2i", 0.2388, 0.8398, 0.2576], ["C", "2i", 0.3059, 0.5896, 0.7696], ["O", "2i", 0.0326, 0.2524, 0.9447], ["O", "2i", 0.1612, 0.7142, 0.7551], ["O", "2i", 0.1626, 0.0244, 0.4156], ["O", "2i", 0.2356, 0.4064, 0.6692], ["O", "2i", 0.3783, 0.6613, 0.4144], ["O", "2i", 0.3929, 0.9788, 0.1595], ["O", "2i", 0.4823, 0.3549, 0.1222]], "relaxed_in": "r²SCAN", "starting_structure": "a guess, made by putting other elements into another crystal's structure, and relaxing or resizing it with learned potentials"}, "values": {"sites": {"Gd1": {"isomer_shift_mm_per_s": 0.57, "quadrupole_coupling_mm_per_s": 9.18, "Vzz_1e21_V_per_m2": 20.9, "asymmetry": 0.54, "Vzz_axis": "at 89° to its shortest bond (to O)"}, "Gd2": {"isomer_shift_mm_per_s": 0.58, "quadrupole_coupling_mm_per_s": -4.93, "Vzz_1e21_V_per_m2": -11.2, "asymmetry": 0.82, "Vzz_axis": "towards a neighbouring O"}}, "mean_isomer_shift_mm_per_s": 0.58}, "ground_state": {"method": "r²SCAN", "program": "dft", "energy_above_hull_meV_per_atom": 0, "magnetic_order": "antiferromagnetic"}, "notes_on_the_results": {"notes": ["No hyperfine field is given, since in our tests at Eu and Gd its contact part was 3 to 8 times the whole measured field."]}, "run_times": {"this_property": ["r²SCAN single point with electric field gradients (22 atoms, 168 k-points, spin-polarised): 96 s on 16 vCPUs (AMD EPYC)."]}}